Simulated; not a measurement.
{"formula": "Sr2RhPd3Sb4", "space_group": "P-4m2", "property": "optical response and colour of a metal", "method": {"name": "r²SCAN", "program": "dft", "known_error": "In our tests on 21 metals, its reflectance near 633 nm missed the measured one by 4 percentage points in the median, but by 19 to 28 in copper, TiN and AuAl₂, and in an earlier test by 38 in VN."}, "notes": ["The spectrum is that of independent particles, without local fields or spin–orbit coupling. The free electrons' damping isn't calculated, but taken as 0.1 eV. The transitions between bands are smeared by 0.1 eV, and their lifetimes, which would smooth peaks and dips, are left out.", "A reflectance is a flat surface's at normal incidence, and the colour is that of its mirror reflection in daylight. They and ε are means over polarisations. The film is free-standing and has that mean ε, and the sunlight is AM1.5G. The sphere is far smaller than the wavelength, and a value for a range is a mean over photon energy. The dip is the lowest clear local minimum from 390 to 750 nm, and its place is only rough.", "The lowest plasmon is taken as the first energy at which ε₁ rises through zero with an ε₂ under 2, or under 5 if that zero is sharp. The strongest peak of energy loss can lie far higher. Over 8 eV ε₁ often grazes zero, so the plasmon can be many eV wide, and another zero could have counted. Its energy hasn't been tested against measurement."], "structure": {"cell": {"a": 4.659, "c": 10.702}, "sites": [["Sr", "2g", 0, 0.5, 0.2439], ["Rh", "1a", 0, 0, 0], ["Pd", "1b", 0.5, 0.5, 0], ["Pd", "2g", 0, 0.5, 0.6314], ["Sb", "1c", 0.5, 0.5, 0.5], ["Sb", "1d", 0, 0, 0.5], ["Sb", "2g", 0, 0.5, 0.8794]], "relaxed_in": "r²SCAN", "starting_structure": "a calculated one from the Alexandria database"}, "values": {"unscreened_plasma_energy_of_free_electrons_eV": 4.05, "least_unscreened_plasma_energy_over_polarisations_eV": 1.57, "polarisation_of_plasmon_and_onset": "across c", "lowest_plasmon_eV": 13.47, "interband_onset_eV": null, "reflectance_percent": {"450 nm": 31, "550 nm": 47, "633 nm": 56, "650 nm": 57}, "permittivity_at_633_nm": {"ε1": -5.1, "ε2": 9.0}, "dip_in_reflectance": {"wavelength_nm": 460, "reflectance_percent": 31}, "interband_ε2": {"0.5 eV": 61, "0.75 eV": 41, "1 eV": 30, "1.25 eV": 21, "1.5 eV": 13, "2 eV": 8.6, "3 eV": 6.8, "5 eV": 7.8}, "plasmonic_quality_−ε1/ε2_at_633_nm": 0.57, "colour_CIELAB": {"L*": 74, "a*": 6, "b*": 19, "C*": 20}, "sunlight_absorbed_by_an_opaque_piece_percent": 41, "daylight_through_a_10_nm_film_percent": 51, "width_of_hyperbolic_range_eV": 0.0, "absorption_of_a_small_sphere_in_water_um2_per_um3": {"400 to 700 nm": 29, "700 to 1350 nm": 6.3}, "mean_interband_ε2_from_800_to_2500_nm": 32}, "ground_state": {"method": "r²SCAN", "program": "dft", "energy_above_hull_meV_per_atom": 26, "magnetic_order": "none"}, "notes_on_the_results": {"notes": ["The free electrons' plasma energy is 4.05 eV (4.8 across c and 1.6 along c). The plasmon is given for light polarised across c, where the crystal conducts best. That polarisation's ε₁ first rises through zero at 2.47 eV, but with an ε₂ of 5.1 that is too damped to count as a plasmon. The lowest zero that is sharp, or has little loss, is the plasmon at 13.47 eV.", "Up to 8 eV, the mean ε₂ of the transitions between bands has a local peak of 7.9 at 3.4 eV. For light polarised across c, the ε₂ of the transitions between bands is already over 1 at 0.3 eV, the lowest energy that is looked at, so no onset is given. A clear window, in which it stays under 1 just above the plasmon, is looked for only where the plasmon lies under 5 eV.", "At 633 nm, depending on the polarisation, it reflects 58% across c and 52% along c, a contrast of 6 points.", "Between 0.5 and 5 eV, a small sphere of it in water absorbs with its most prominent peak at 2.34 eV, where its cross-section for each volume is 40 μm² per μm³ and ε is −2.1 + 5.2i for the polarisation that absorbs most. By 5 eV that cross-section has risen further, to 50. The sphere's plasmon needs ε₁ near −3.5 and a small ε₂.", "From 6.49 eV to 7.34 eV, ε₁ is negative for one polarisation and positive for another, and that is the widest of several such stretches. But to count as hyperbolic it has to be larger in size than ε₂ in both, and no such range is 0.05 eV wide. Within that stretch it comes nearest at 7.19 eV, where ε is −0.43 + 5.4i across c and 0.48 + 5.8i along c."]}, "run_times": {"this_property": ["r²SCAN single point with independent-particle optics (10 atoms, 256 k-points, 128-point k-mesh for the optics, 174 bands, k·p interpolation between the k-points): 2.6 min on 4 vCPUs (AMD EPYC)."]}}